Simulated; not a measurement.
{"formula": "MoPt2", "space_group": "I4/mmm", "property": "electric field gradients and quadrupole couplings", "method": {"name": "r²SCAN", "program": "dft", "known_error": "These runs use's own PAW data, which differ from the ground state's."}, "notes": ["The gradients are for atoms at rest. Vzz is the tensor's principal value of largest size. A coupling is the size of eQVzz/h, for the isotope's tabulated quadrupole moment Q (Stone, IAEA, INDC(NDS)-0833, 2021).", "Spin–orbit coupling is left out, which can move the gradients at and beside Pt. In our tests it moved some heavy elements' by next to nothing, and Bi's in Bi₂Se₃ by over half.", "We haven't compared a gradient at Pt with measurement, so the known error doesn't cover it."], "caution": "Some of these results are doubtful; see the notes after them.", "structure": {"cell": {"a": 2.756, "c": 12.017}, "sites": [["Mo", "2a", 0, 0, 0], ["Pt", "4e", 0, 0, 0.3402]], "relaxed_in": "r²SCAN", "starting_structure": "a calculated one from the Alexandria database"}, "values": {"sites": {"Mo": {"Vzz_1e21_V_per_m2": -0.08, "asymmetry": 0.0, "isotope": "95Mo", "quadrupole_coupling_size_MHz": 0.045, "highest_NQR_line_MHz": 0.013}, "Pt": {"Vzz_1e21_V_per_m2": 3.75, "asymmetry": 0.0, "Vzz_axis": "along c"}}}, "ground_state": {"method": "r²SCAN", "program": "dft", "energy_above_hull_meV_per_atom": 38, "magnetic_order": "none"}, "notes_on_the_results": {"notes": ["By Löwdin's projections in the DFT code, Pt's d orbitals hold 8.88 electrons, and dxy + dx²−y² − (dxz + dyz)/2 − dz² is −0.01, with z along the axis of Vzz. These counts move charge from anions to cations, so they compare only between sites with like neighbours, and to about 0.03 electron. A positive imbalance makes Vzz more positive, but uneven p orbitals, which aren't counted, often outweigh it.", "The gradient at Pt is what is left of large parts that cancel.", "At Mo, a coarser mesh of k-points may change the gradient by up to a quarter, or by 0.04 × 10²¹ V/m² where it is small.", "The remaining notes are on the crystal's structure and ground state.", "The crystal lies 38 meV per atom above another structure of this formula, one from the Materials Project in space group Immm."]}, "run_times": {"this_property": ["r²SCAN single point with electric field gradients (3 atoms, 24,696 k-points): 2.8 min on 4 vCPUs (Intel Xeon).", "r²SCAN single point with electric field gradients on a coarser k-mesh as a check (3 atoms, 8,575 k-points): 68 s on 4 vCPUs (Intel Xeon).", "r²SCAN single point (3 atoms, 4,608 k-points): 16 s on 4 vCPUs (Intel Xeon).", "Together these used 17 vCPU-minutes."]}}